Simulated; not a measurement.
{"formula": "Bi3PoCl7", "space_group": "P3m1", "property": "relaxed structure and formation energy", "method": {"name": "r²SCAN+rVV10", "program": "dft", "known_error": "On layered crystals in our tests, it missed measured formation enthalpies by 0.08 eV per atom and volumes by 1.9% on average."}, "notes": ["A learned potential took the relaxation's first steps, and DFT finished it. No distortion of lower symmetry was looked for, except any that an order of spins or orbitals brings, so the crystal may be unstable against one.", "The values with spin–orbit coupling rest on a further run, with no atom moved. All the others leave it out. In our tests on four compounds of Pb, formation energies lay 0.12 eV per atom below measured enthalpies on average without the coupling, and 0.03 below with it.", "The hull is built from a list of measured and predicted phases of these elements, in the same method. Most of those were relaxed by a learned potential and then loosely by DFT, which in a few left the potential's cell as it was.", "Without spin–orbit coupling, which lowers free atoms of Tl, Pb, Bi and Po, the cohesive energy is too high.", "The density takes Po's mass number as 209.", "A label such as Cl1 counts that element's sites, in the structure's order.", "Our list of phases has no other structure of this formula, so none was compared.", "Nearly all the compounds of Po from which the hull is built are copies of like elements' compounds, so a missing competing phase is likelier than usual.", "Polonium has no stable isotope, so this crystal is radioactive.", "Without spin–orbit coupling, the gap in r²SCAN+rVV10 of a compound of Pb, Bi or Po can be far wider than the real one, as it is in PbTe and Bi₂Te₃.", "With spin–orbit coupling a gap in r²SCAN+rVV10 is usually too narrow, so it needn't be nearer the real one than the gap without."], "structure": {"cell": {"a": 8.165, "c": 6.292}, "sites": [["Bi", "3d", 0.1652, 0.8348, 0], ["Po", "1a", 0, 0, 0.3189], ["Cl", "1b", "1/3", "2/3", 0.7229], ["Cl", "3d", 0.4906, 0.5094, 0.2331], ["Cl", "3d", 0.8371, 0.1629, 0.7637]], "relaxed_in": "r²SCAN+rVV10", "before_relaxation": {"source": "a guess, made by putting other elements into another crystal's structure, with its cell estimated from like compounds, by learned potentials and a fit to DFT's volumes", "space_group": "P3m1", "cell": {"a": 8.229, "c": 7.051}, "sites": [["Bi", "3d", 0.164, 0.836, 0], ["Po", "1a", 0, 0, 0.2887], ["Cl", "1b", "1/3", "2/3", 0.761], ["Cl", "3d", 0.49, 0.51, 0.203], ["Cl", "3d", 0.8442, 0.1558, 0.7832]]}}, "values": {"formation_energy_eV_per_atom": -1.026, "energy_above_hull_meV_per_atom": 50, "cohesive_energy_eV_per_atom": 2.78, "band_gap_eV": 2.46, "gap_is_direct": false, "least_direct_gap_eV": 2.83, "density_g_per_cm3": 4.96, "volume_Å3_per_atom": 33.03, "magnetic_order": "none", "formation_energy_with_spin_orbit_eV_per_atom": -0.93, "band_gap_with_spin_orbit_eV": 1.21, "least_direct_gap_with_spin_orbit_eV": 1.56, "dimensions_of_bonding": 2, "is_polar": true, "nearest_neighbours_Å": {"Bi–Cl": 2.73, "Bi–Po": 3.08}, "neighbours": {"Bi": "5 Cl (2 at 2.73, 2 at 2.76 and 1 at 2.95 Å) and 1 Po at 3.08 Å", "Po": "3 Bi at 3.08 Å", "Cl1": "3 Bi at 2.95 Å", "Cl2": "2 Bi at 2.73 Å (98° apart)", "Cl3": "2 Bi at 2.76 Å (94° apart)"}, "lowest_mixture_of_other_formulas": [{"formula": "BiCl3", "space_group": "Cmc2_1", "share_of_atoms": 0.727, "formation_energy_eV_per_atom": -1.23, "structure_is_from": "our own calculations"}, {"formula": "BiPoCl", "space_group": "P3m1", "share_of_atoms": 0.273, "formation_energy_eV_per_atom": -0.667, "structure_is_by_analogy": true}], "energy_above_that_mixture_meV_per_atom": 50}, "notes_on_the_results": {"notes": ["Through its 5 Cl, Bi shares edges with 2 Bi, and corners with 2 Bi (Bi–Cl–Bi 94°). That count leaves out Po.", "The strongest bonds, judged by their lengths, form layers, and the shortest contact between those is Po–Cl at 3.63 Å.", "The formation energy is relative to rhombohedral Bi, simple cubic Po and Cl₂ molecules.", "No moments survive from a start with parallel spins.", "The band gap is indirect, from H to A. The least direct gap lies at a point near k = (0.04, 0.03, 0.5). Here k is in the reciprocal axes of the conventional cell."]}, "run_times": {"relaxation_and_ground_state": ["The learned potential PET-MAD, first guess at the structure, which DFT may not use (11 atoms): 18 s on 4 vCPUs (AMD EPYC).", "r²SCAN+rVV10 single point, 2 runs (11 atoms, 36 k-points): 44 s and 58 s (spin-polarised) on 4 vCPUs.", "r²SCAN+rVV10 relaxation (11 atoms, 36 k-points, 15 steps): 7.3 min on 4 vCPUs (Intel Xeon).", "r²SCAN+rVV10 relaxation (11 atoms, 150 k-points, 2 steps): 27 s on 16 vCPUs (AMD EPYC).", "r²SCAN+rVV10 single point with band energies, 3 runs (11 atoms, 36 k-points): from 15 s (bands at 58 k-points) to 19 s (bands at 62 k-points) on 16 vCPUs (AMD EPYC), summing to 50 s.", "r²SCAN+rVV10+SOC single point with band energies, 2 runs (11 atoms, 36 k-points): 41 s (bands at 9 k-points) and 3.3 min (with a search for the band edges over many further k-points) on 16 vCPUs (AMD EPYC).", "Together these used 2.0 vCPU-hours."]}}